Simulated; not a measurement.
{"material": "amorphous SiO₂/largely crystalline HfO₂ with an oxide layer of U", "family": "dipole layers between amorphous silica and largely crystalline hafnia", "design": {"dopant": "U", "codopant": null, "share": 50}, "added_cations_1e14_per_cm2": {"U": 7.26}, "method": "Learned potentials made this structure. NEP89 quenched the two films, and PET-MAD relaxed them, and then, with every mass set to 25 u, melted the middle of the stack at 5000 K, held it at 3200 K for 4.5 ps, cooled it to 1400 K in 9 ps and then to 100 K, and relaxed it. r²SCAN at 500 eV (PAW, Γ point, dipole correction) then relaxed it for up to 12 steps, towards 0.12 eV/Å. Atoms tagged 0 stayed where the potentials put them, and those tagged 2 moved as one body. The undoped stacks' and crystalline oxides' values were calculated beforehand in the DFT code, with the same PAW files. A threshold shift is the vacuum step of a blank, which is the same stack with a layer of HfO₂, less this stack's.", "check_against_measurements": "This method missed its check: for six elements, differences between mean shifts were 0.32 V off, where 0.25 was allowed and predicting no change gives 0.44. That supports a large change's direction, and not its size. The other quantities are unchecked. No measured shift was compared for U.", "limits": "There is no silicon channel, gate metal or fixed charge, and the layer was put at the interface by hand. The potentials have no explicit long-range electrostatics. PET-MAD's energies favour large dipoles more than r²SCAN's do, so it probably exaggerates differences between layers. The slab's free faces can set its gap. The melt's height is fixed by an assumed volume for each oxide, which the added thickness mostly repeats.", "note": "This is one small glass. Its step scatters from glass to glass by 0.6 to 1.2 V, depending on the layer, so only the mean of many is a prediction. A state's shares are as the DFT code divides it among the atoms, and another division would give other shares.", "zero_of_the_shifts": "The blank only adds HfO₂ to HfO₂, which should shift nothing, yet its vacuum step lies 0.26 ± 0.05 V from that of the stack with no layer, for an unknown cause. So the zero of these shifts is unsure by about that much, and those from the blank were mostly more negative than the measured ones.", "threshold_shift_of_all_cells_V": {"mean": -0.264, "standard_error": 0.067, "cells": 119, "mean_from_the_stack_with_no_layer": -0.005}, "r2SCAN": {"vacuum_step_hafnia_less_silica_eV": -1.684, "slab_gap_eV": 1.566, "highest_filled_state_shares": {"Si": 0.01, "O": 0.63, "Hf": 0.0, "U": 0.36}, "lowest_empty_state_shares": {"Si": 0.0, "O": 0.09, "Hf": 0.0, "U": 0.91}, "threshold_shift_V": 0.14, "largest_force_left_eV_per_angstrom": 0.165, "dopants": {"U": {"effective_coordination_number": 3.53, "oxygen_bond_angstrom": 1.946, "share_of_its_oxygens_on_Si": 0.1, "share_of_its_oxygens_on_Hf": 0.45}}, "Si_O_Si_bridges": 46, "oxygens_on_one_Si": 4, "O_O_bonds": 0}, "structure_from_the_learned_potentials": {"cell_angstrom": [10.5, 10.5, 31.0], "elements": "Si O Si Si Si O O O O Si O O Si O O O O O Si O O Si O O Si Si O Si O Si O O O O Si O O Si O Si O O O Si Si O Si Si Si O Si O O O Si O O O O O O O O Si O O O O O Si O O Hf O Hf O O O O O O Hf O O O Hf Hf O Hf O O Hf Hf Hf O O Hf O Hf O O Hf Hf Hf O Hf O O O Hf O O Hf Hf Hf O O O O O O Hf O O Hf O O O O O O O O O O Hf O O Hf Hf O O O O O O U O U O U O O O U O O U O O O O O O O O O U O O O U O O U O", "tags": "00001001110001000001110011011001110110111000011011000011100110111100100022121212221221212222211121112112212222112212212112211122222111111211111111111111111111111111111111111111", "positions_angstrom": [[8.664, 9.329, 6.441], [10.185, 8.838, 6.38], [7.684, 6.596, 6.294], [7.259, 2.282, 8.72], [9.299, 7.433, 11.308], [2.057, 10.131, 6.362], [5.978, 1.662, 7.927], [2.272, 6.001, 11.618], [4.378, 7.532, 12.11], [2.815, 2.398, 9.264], [9.453, 3.037, 5.448], [3.985, 9.291, 7.838], [4.941, 5.082, 6.468], [9.924, 10.322, 9.767], [10.035, 4.465, 7.697], [1.264, 8.725, 8.426], [8.048, 9.364, 7.962], [1.68, 3.224, 8.494], [7.469, 8.053, 8.761], [3.431, 9.984, 12.697], [3.516, 7.35, 9.656], [1.855, 10.181, 12.435], [6.226, 5.941, 5.951], [8.746, 0.332, 5.831], [5.213, 4.379, 9.412], [3.719, 6.506, 11.041], [8.416, 2.32, 7.605], [9.168, 0.958, 10.667], [4.22, 3.128, 9.394], [5.539, 1.998, 6.381], [4.389, 0.881, 6.11], [9.924, 6.056, 12.001], [0.092, 7.876, 10.463], [7.804, 1.396, 9.931], [3.386, 0.126, 7.152], [2.338, 2.223, 10.782], [0.454, 4.919, 10.082], [2.026, 5.938, 6.315], [8.707, 0.509, 12.144], [4.678, 9.149, 12.039], [6.72, 3.725, 9.336], [6.88, 1.986, 5.458], [7.811, 8.13, 5.693], [4.512, 8.522, 9.139], [0.859, 4.606, 8.611], [10.205, 2.184, 10.874], [1.06, 2.384, 11.753], [1.22, 8.806, 6.805], [0.807, 5.274, 11.601], [4.79, 5.305, 10.69], [9.922, 4.499, 6.068], [8.8, 5.603, 5.672], [1.813, 5.718, 7.916], [5.887, 7.891, 8.62], [9.972, 8.687, 13.879], [0.974, 3.869, 12.421], [6.053, 9.549, 12.795], [4.932, 5.23, 8.071], [3.539, 5.602, 5.849], [1.725, 9.861, 10.835], [1.296, 1.172, 12.801], [0.9, 5.006, 5.552], [4.799, 9.487, 10.428], [0.639, 9.237, 9.823], [8.029, 7.728, 10.286], [8.989, 8.289, 12.634], [4.967, 3.49, 6.157], [1.839, 7.519, 6.062], [0.896, 9.195, 13.291], [8.409, 1.913, 6.034], [7.998, 6.759, 7.909], [3.024, 1.074, 8.395], [6.257, 5.277, 24.026], [7.368, 3.528, 23.736], [4.666, 0.048, 21.415], [10.09, 0.025, 23.538], [3.46, 6.601, 19.603], [7.699, 1.778, 25.55], [2.791, 8.771, 17.88], [4.89, 1.775, 25.502], [10.089, 3.52, 23.534], [3.592, 0.025, 25.125], [0.317, 7.317, 17.665], [2.12, 0.024, 23.733], [7.37, 0.03, 23.737], [4.169, 5.276, 18.071], [1.005, 1.774, 24.015], [8.095, 3.48, 20.012], [1.007, 8.775, 24.018], [2.448, 8.776, 25.548], [2.448, 1.777, 25.541], [8.844, 3.525, 25.123], [1.007, 5.274, 24.016], [9.695, 3.525, 21.452], [6.165, 7.139, 20.012], [3.499, 8.723, 21.247], [6.258, 8.779, 24.024], [8.689, 7.166, 19.799], [9.912, 7.106, 21.44], [5.266, 2.379, 19.595], [4.841, 0.028, 23.542], [4.72, 6.961, 21.39], [1.962, 5.218, 20.373], [8.844, 0.027, 25.125], [7.701, 5.276, 25.552], [2.003, 1.848, 20.254], [10.142, 1.776, 25.495], [4.891, 5.276, 25.501], [2.119, 7.025, 23.734], [6.254, 1.778, 24.026], [4.21, 8.564, 14.852], [8.744, 1.698, 21.657], [3.593, 7.024, 25.126], [3.59, 3.525, 25.125], [9.942, 0.007, 21.408], [10.087, 7.024, 23.534], [4.891, 8.774, 25.498], [0.751, 8.814, 21.846], [2.448, 5.275, 25.547], [5.961, 8.786, 21.905], [0.948, 7.027, 20.059], [8.847, 7.025, 25.126], [7.701, 8.781, 25.552], [0.735, 1.732, 21.888], [4.659, 3.56, 21.408], [6.777, 4.007, 16.125], [4.84, 7.025, 23.542], [10.142, 5.273, 25.491], [4.84, 3.525, 23.543], [2.12, 3.527, 23.73], [10.143, 8.77, 25.494], [10.286, 10.439, 17.19], [8.62, 0.06, 19.722], [6.082, 10.45, 20.004], [5.67, 4.74, 19.155], [7.381, 8.792, 20.095], [6.013, 5.197, 21.813], [7.369, 7.028, 23.742], [7.33, 1.612, 20.143], [7.428, 5.477, 19.959], [3.471, 1.8, 21.696], [8.752, 5.352, 21.57], [4.64, 6.583, 16.753], [6.037, 1.828, 21.866], [1.915, 4.991, 18.06], [10.128, 4.714, 16.273], [2.121, 8.781, 19.632], [7.756, 6.761, 15.921], [8.278, 3.45, 16.921], [3.87, 3.534, 17.032], [4.881, 8.644, 16.474], [8.693, 8.842, 21.654], [3.2, 3.635, 19.936], [6.744, 10.154, 15.899], [4.518, 1.662, 17.987], [4.207, 0.523, 16.581], [0.646, 3.535, 20.036], [1.372, 3.505, 16.907], [5.549, 8.876, 18.125], [8.367, 1.681, 15.476], [6.223, 1.77, 13.414], [10.229, 7.608, 15.01], [7.113, 1.664, 17.958], [2.22, 1.95, 18.159], [1.179, 2.376, 15.552], [3.446, 0.273, 19.682], [3.458, 5.293, 21.784], [8.504, 0.02, 16.928], [8.298, 5.266, 18.109], [0.89, 0.031, 19.906], [0.699, 5.288, 21.941], [9.303, 6.875, 16.825], [8.153, 8.753, 17.821], [8.993, 9.828, 14.583], [7.368, 0.438, 13.776], [9.756, 2.604, 17.702]]}, "structure_after_r2SCAN": {"cell_angstrom": [10.5, 10.5, 31.0], "elements": "Si O Si Si Si O O O O Si O O Si O O O O O Si O O Si O O Si Si O Si O Si O O O O Si O O Si O Si O O O Si Si O Si Si Si O Si O O O Si O O O O O O O O Si O O O O O Si O O Hf O Hf O O O O O O Hf O O O Hf Hf O Hf O O Hf Hf Hf O O Hf O Hf O O Hf Hf Hf O Hf O O O Hf O O Hf Hf Hf O O O O O O Hf O O Hf O O O O O O O O O O Hf O O Hf Hf O O O O O O U O U O U O O O U O O U O O O O O O O O O U O O O U O O U O", "tags": "00001001110001000001110011011001110110111000011011000011100110111100100022121212221221212222211121112112212222112212212112211122222111111211111111111111111111111111111111111111", "positions_angstrom": [[8.664, 9.329, 6.441], [10.185, 8.838, 6.38], [7.684, 6.596, 6.294], [7.259, 2.282, 8.72], [9.292, 7.393, 11.301], [2.057, 10.131, 6.362], [5.978, 1.662, 7.927], [2.263, 5.96, 11.595], [4.332, 7.5, 12.117], [2.812, 2.394, 9.264], [9.453, 3.037, 5.448], [3.985, 9.291, 7.838], [4.941, 5.082, 6.468], [9.921, 10.294, 9.783], [10.035, 4.465, 7.697], [1.264, 8.725, 8.426], [8.048, 9.364, 7.962], [1.68, 3.224, 8.494], [7.469, 8.053, 8.761], [3.42, 9.943, 12.744], [3.511, 7.349, 9.652], [1.842, 10.138, 12.462], [6.226, 5.941, 5.951], [8.746, 0.332, 5.831], [5.213, 4.373, 9.406], [3.704, 6.482, 11.023], [8.416, 2.32, 7.605], [9.152, 0.922, 10.677], [4.212, 3.128, 9.412], [5.539, 1.998, 6.381], [4.389, 0.881, 6.11], [9.913, 6.016, 11.995], [0.082, 7.841, 10.458], [7.802, 1.386, 9.932], [3.386, 0.126, 7.152], [2.316, 2.184, 10.775], [0.437, 4.883, 10.084], [2.026, 5.938, 6.315], [8.69, 0.423, 12.147], [4.639, 9.104, 12.045], [6.722, 3.722, 9.336], [6.88, 1.986, 5.458], [7.811, 8.13, 5.693], [4.512, 8.522, 9.139], [0.859, 4.606, 8.611], [10.179, 2.146, 10.92], [1.054, 2.345, 11.76], [1.22, 8.806, 6.805], [0.798, 5.234, 11.598], [4.796, 5.304, 10.684], [9.922, 4.499, 6.068], [8.8, 5.603, 5.672], [1.813, 5.718, 7.916], [5.887, 7.891, 8.62], [10.018, 8.538, 13.904], [0.969, 3.832, 12.423], [6.002, 9.456, 12.841], [4.932, 5.23, 8.071], [3.539, 5.602, 5.849], [1.715, 9.807, 10.868], [1.294, 1.136, 12.814], [0.9, 5.006, 5.552], [4.785, 9.471, 10.448], [0.635, 9.208, 9.83], [8.021, 7.719, 10.294], [9.01, 8.239, 12.648], [4.967, 3.49, 6.157], [1.839, 7.519, 6.062], [0.906, 9.15, 13.341], [8.409, 1.913, 6.034], [7.998, 6.759, 7.909], [3.024, 1.074, 8.395], [6.445, 5.208, 24.063], [7.557, 3.458, 23.773], [4.81, -0.03, 21.484], [10.278, -0.045, 23.575], [3.562, 6.604, 19.718], [7.887, 1.708, 25.587], [2.719, 8.655, 17.998], [5.078, 1.705, 25.539], [10.277, 3.45, 23.571], [3.781, -0.045, 25.162], [0.238, 7.006, 17.692], [2.308, -0.046, 23.77], [7.558, -0.04, 23.773], [4.324, 5.219, 18.215], [1.193, 1.705, 24.052], [8.203, 3.372, 19.958], [1.195, 8.705, 24.055], [2.636, 8.706, 25.585], [2.636, 1.708, 25.578], [9.033, 3.455, 25.16], [1.195, 5.204, 24.053], [9.866, 3.421, 21.46], [6.248, 7.083, 19.945], [3.68, 8.647, 21.408], [6.446, 8.709, 24.061], [8.783, 7.04, 19.901], [10.048, 6.981, 21.485], [5.265, 2.14, 19.501], [5.029, -0.042, 23.579], [4.897, 6.881, 21.441], [2.107, 5.165, 20.415], [9.032, -0.043, 25.162], [7.889, 5.206, 25.589], [2.183, 1.754, 20.33], [10.33, 1.706, 25.531], [5.079, 5.206, 25.538], [2.307, 6.955, 23.771], [6.442, 1.708, 24.062], [4.011, 8.156, 14.935], [8.891, 1.618, 21.668], [3.781, 6.954, 25.163], [3.779, 3.455, 25.162], [10.08, -0.062, 21.437], [10.276, 6.954, 23.571], [5.079, 8.705, 25.535], [0.99, 8.75, 21.829], [2.636, 5.205, 25.584], [6.174, 8.646, 21.954], [1.036, 6.95, 20.088], [9.035, 6.955, 25.163], [7.889, 8.711, 25.588], [0.886, 1.704, 21.912], [4.823, 3.527, 21.406], [6.769, 3.746, 16.304], [5.028, 6.955, 23.578], [10.331, 5.203, 25.528], [5.028, 3.455, 23.58], [2.308, 3.457, 23.766], [10.331, 8.7, 25.531], [10.196, 9.825, 17.121], [8.745, -0.056, 19.765], [6.235, 10.319, 20.12], [5.627, 4.581, 19.552], [7.529, 8.681, 20.201], [6.218, 5.183, 21.899], [7.557, 6.959, 23.778], [7.445, 1.497, 20.189], [7.525, 5.38, 20.049], [3.655, 1.711, 21.743], [8.906, 5.216, 21.598], [4.9, 6.672, 17.082], [6.2, 1.799, 21.857], [2.158, 4.982, 18.167], [10.149, 4.489, 16.454], [2.253, 8.708, 19.824], [7.803, 6.636, 15.747], [8.318, 3.278, 17.064], [4.092, 3.422, 17.223], [4.712, 8.687, 16.456], [8.919, 8.75, 21.724], [3.272, 3.537, 20.053], [6.633, 9.905, 15.721], [4.614, 1.459, 17.876], [4.094, 0.623, 16.33], [0.75, 3.459, 19.952], [1.378, 3.395, 17.18], [5.253, 9.52, 17.985], [8.395, 1.443, 15.656], [6.36, 1.64, 13.492], [10.322, 7.376, 14.942], [7.133, 1.44, 17.985], [2.37, 1.811, 18.215], [1.299, 2.354, 15.742], [3.508, 0.094, 19.796], [3.63, 5.228, 21.824], [8.443, -0.175, 17.007], [8.174, 5.196, 18.091], [0.988, -0.031, 19.939], [0.848, 5.175, 21.964], [9.265, 6.758, 16.752], [7.902, 8.629, 17.94], [9.02, 9.616, 14.685], [7.406, 0.222, 13.8], [9.819, 2.348, 17.795]]}, "run_times": ["melt and quench of 2 cells with the learned potential PET-MAD, 64 runs (176 atoms): 2,322 to 5,152 s each on 4 vCPUs (AMD EPYC, Intel Xeon).", "r²SCAN relaxation, 127 runs (176 atoms): 468 to 9,899 s each on 16 vCPUs (AMD EPYC, Intel Xeon).", "HSE06 single point, 4 runs (176 atoms): 691 to 1,403 s each on 16 vCPUs (AMD EPYC, Intel Xeon)."]}